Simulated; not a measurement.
{"formula": "K2Si4O9", "space_group": "P6_3/m", "property": "lattice thermal conductivity", "of": {"temperature_K": 600}, "method": {"name": "the phonons' Boltzmann equation with three-phonon, four-phonon and isotope scattering, and wave-like tunnelling between branches, on forces from r²SCAN", "program": "The DFT code, phono3py 4.13 and FourPhonon 1.3, with our own scripts for the force constants", "known_error": "In our test of r²SCAN near 300 K on 7 crystals with such strongly damped phonons, it was typically a factor of 1.4 from the measured value, and mostly too low."}, "notes": ["The conductivity is a mean over directions, for the perfect lattice as it is at 0 K, whether or not that survives to this temperature.", "The force constants were fitted to the forces in 48 randomly displaced supercells, with Born charges found by perturbation theory with r²SCAN.", "The strongest bonds set the cubic forces' share, which says little of a loosely held atom.", "The carriers' medians are weighted by the heat that each mode carries, and that of the free path needn't be the product of the other two. These medians follow whichever modes still carry the heat, so more scattering can raise them.", "Branches are counted from the lowest at each wavevector.", "The phonons' mesh has 245 wavevectors, and a listed mode's share of the heat is that of all its equivalent wavevectors together. The modes nearest Γ also stand for the longer waves that the mesh misses, so their shares, and those of the lowest frequencies, depend on the mesh. The four-phonon rates are sampled at random, so the lifetime and share of a mode that is scattered mostly that way can be far off.", "Tunnelling between branches is in the conductivity, and is left out of the shares of the heat and of the medians.", "An element's sites are numbered in the order in which the structure lists them.", "Wavevectors q are in the reciprocal axes of the conventional cell.", "The remaining notes are on the crystal's structure and ground state.", "The measured crystal that matches it was made under high pressure, and may be only metastable at normal pressure.", "The gap in r²SCAN is typically 20 to 30% too narrow, by our tests."], "caution": "Some of these results are doubtful; see the notes after them.", "values": {"conductivity_W_per_m_K": 2.8, "conductivity_by_axis_W_per_m_K": {"a": 2.2, "b": 2.2, "c": 4.0}, "isotopically_pure_conductivity_W_per_m_K": 2.8, "conductivity_in_100_nm_grains_W_per_m_K": 2.6, "conductivity_by_axis_within_one_100_nm_grain_W_per_m_K": {"a": 2.0, "b": 2.0, "c": 3.7}, "frequency_below_which_heat_is_carried_in_100_nm_grains_cm-1": {"50%": 112, "90%": 499}, "percent_of_heat_by_the_lowest_three_branches_in_100_nm_grains": 45, "lattice_thermal_diffusivity_mm2_per_s": 0.93, "isochoric_heat_capacity_MJ_per_m3_K": 2.98, "heat_carriers": {"median_free_path_nm": 2.5, "median_speed_km_per_s": 3.3, "median_lifetime_ps": 1.1, "percent_of_heat_capacity_that_carries_half_the_heat": 1.8}, "frequency_below_which_heat_is_carried_cm-1": {"50%": 94, "90%": 483}, "percent_of_heat_by_frequency_cm-1": {"0 to 100": 52, "100 to 200": 15, "200 to 300": 8, "300 to 400": 9, "400 to 500": 6, "500 to 600": 3, "600 to 700": 2, "over 700": 4}, "percent_of_heat_by_branch": {"1": 13, "2": 20, "3": 17, "4": 3, "5": 1, "6": 1, "7 to 90": 44}, "modes_that_carry_the_most_heat": [{"branch": 2, "at": "q = (1/7, 0, 1/5)", "equivalent_wavevectors": 12, "frequency_cm-1": 54, "speed_km_per_s": 4.6, "lifetime_ps": 6.3, "percent_of_heat": 6.7}, {"branch": 3, "at": "q = (1/7, 0, 0)", "equivalent_wavevectors": 6, "frequency_cm-1": 63, "speed_km_per_s": 7.2, "lifetime_ps": 4.0, "percent_of_heat": 6.1}, {"branch": 2, "at": "q = (1/7, 0, 0)", "equivalent_wavevectors": 6, "frequency_cm-1": 40, "speed_km_per_s": 4.6, "lifetime_ps": 8.1, "percent_of_heat": 5.1}, {"branch": 3, "at": "q = (0, 0, 1/5)", "equivalent_wavevectors": 2, "frequency_cm-1": 65, "speed_km_per_s": 8.5, "lifetime_ps": 7.1, "percent_of_heat": 4.5}, {"branch": 1, "at": "q = (1/7, 0, 1/5)", "equivalent_wavevectors": 12, "frequency_cm-1": 48, "speed_km_per_s": 4.2, "lifetime_ps": 4.0, "percent_of_heat": 3.5}, {"branch": 3, "at": "q = (1/7, 0, 1/5)", "equivalent_wavevectors": 12, "frequency_cm-1": 81, "speed_km_per_s": 6.6, "lifetime_ps": 1.5, "percent_of_heat": 3.2}, {"branch": 2, "at": "q = (1/7, 0, 2/5)", "equivalent_wavevectors": 12, "frequency_cm-1": 74, "speed_km_per_s": 3.7, "lifetime_ps": 4.4, "percent_of_heat": 2.3}, {"branch": 1, "at": "q = (1/7, 0, 2/5)", "equivalent_wavevectors": 12, "frequency_cm-1": 71, "speed_km_per_s": 3.9, "lifetime_ps": 3.7, "percent_of_heat": 2.2}], "heat_capacity_weighted_anharmonic_linewidth_percent_of_frequency": 4.0, "cubic_forces_at_classical_thermal_displacements_percent_of_harmonic": 19, "four_phonon_percent_of_heat_carrying_phonons_scattering": 21, "tunnelling_percent_of_conductivity": 35}, "structure": {"cell": {"a": 6.615, "c": 9.532}, "sites": [["K", "4f", "1/3", "2/3", 0.0569], ["Si", "2b", 0, 0, 0], ["Si", "6h", 0.3652, 0.1307, 0.25], ["O", "6h", 0.4907, 0.4173, 0.25], ["O", "12i", 0.0212, 0.7896, 0.6061]], "relaxed_in": "r²SCAN", "starting_structure": "a measured one from the Crystallography Open Database"}, "ground_state": {"method": "r²SCAN", "program": "dft", "energy_above_hull_meV_per_atom": 0, "magnetic_order": "none"}, "notes_on_the_results": {"notes": ["The conductivity would be 22% higher without four-phonon scattering, and unchanged in the relaxation-time approximation.", "Our own correction for the longest sound waves, which phono3py's mesh samples poorly, gives 8% of the conductivity.", "The grains' walls are taken to scatter every phonon. The conductivity in grains includes 0.98 W/(m K) of tunnelling, which was calculated again with the walls' scattering added to the modes' widths. The values by axis within one grain include tunnelling.", "Tunnelling isn't calculated again for the mean values without four-phonon scattering and with one isotope of each element, but is held at 0.98 W/(m K).", "By the fitted force constants, the lowest optical mode at Γ is 92 cm⁻¹, with 71% of its kinetic energy on O (65% on O2), 17% on K and 13% on Si (13% on Si2); and the lowest mode of the waves that double the cell, at M, is 48 cm⁻¹, with 79% of its kinetic energy on O (44% on O2 and 35% on O1) and 18% on Si (12% on Si1). A mode can be low because its atoms are heavy, so these shares needn't show which atom is held most loosely.", "At 600 K its phonons are strongly damped. Heat then also shifts their frequencies, which is left out, and can change the value by a third or more.", "A separate calculation of its harmonic spectrum, by frozen waves, found no imaginary mode at its own wavevectors."]}, "run_times": {"this_property": ["Drawing of randomly displaced supercells: 3 s on 4 vCPUs (AMD EPYC).", "r²SCAN single point, 52 runs: from 7 s (90 atoms, 4 k-points) to 37 s (150 atoms, 6 k-points) on 16 vCPUs (AMD EPYC), summing to 14 min.", "r²SCAN DFPT permittivity and Born charges with their ground state (30 atoms, 48 k-points, further k-points of its own for the field's response): 9 s on 16 vCPUs (AMD EPYC).", "phono3py and FourPhonon, phonon Boltzmann transport with three-phonon scattering and randomly sampled four-phonon processes, after a fit of force constants to given forces (30 atoms, 245 three-phonon q-points): 5.7 min on 16 vCPUs (AMD EPYC).", "Together these used 5.2 vCPU-hours."]}}